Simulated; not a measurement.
{"formula": "YPd2Ga5", "space_group": "Immm", "property": "plasma frequency and Fermi velocity", "method": {"name": "r²SCAN", "program": "The DFT code and BoltzTraP2 26.3.1", "known_error": "In our tests on 28 metals, its plasma frequencies missed the measured ones by 13% in the median and were mostly too high, most of all in the magnets Fe and FeSn, at 1.7 and 2.6 times the measured."}, "notes": ["BoltzTraP2 interpolated the bands from 268 irreducible k-points. The sums over the Fermi surface are at 300 K, without spin–orbit coupling. The plasma frequency is Drude's, unscreened. All electrons are taken to have one mean free path λ, which isn't calculated. Correlations that make electrons heavier are left out."], "values": {"plasma_frequency_eV": 5.18, "rms_fermi_velocity_1e5_m_per_s": 7.94, "resistivity_times_mean_free_path_1e-16_ohm_m2": 15.3, "lowest_plasma_frequency_eV": 4.9, "highest_plasma_frequency_eV": 5.41, "resistivity_times_mean_free_path_along_best_axis_1e-16_ohm_m2": 14.1, "resistivity_times_mean_free_path_along_worst_axis_1e-16_ohm_m2": 16.2}, "structure": {"cell": {"a": 3.966, "b": 7.23, "c": 9.831}, "sites": [["Y", "2a", 0, 0, 0], ["Pd", "4j", 0.5, 0, 0.2497], ["Ga", "2d", 0.5, 0, 0.5], ["Ga", "8l", 0, 0.1914, 0.3591]], "relaxed_in": "r²SCAN", "starting_structure": "a calculated one from the Alexandria database"}, "ground_state": {"method": "r²SCAN", "program": "dft", "energy_above_hull_meV_per_atom": 67, "magnetic_order": "none"}, "notes_on_the_results": {"notes": ["The plasma frequency is 5.41 eV along a, 5.20 along c and 4.90 along b, with a root mean square of 5.18. On their own k-mesh, these sums have 0.29 states per eV and atom at the Fermi level.", "The resistivity times λ is 14.1 × 10⁻¹⁶ Ω m² along a, 15.8 along c and 16.2 along b, with a harmonic mean of 15.3."]}, "run_times": {"this_property": ["r²SCAN single point with band energies (8 atoms, 320 k-points, bands at 98 k-points): 34 s on 4 vCPUs (Intel Xeon).", "r²SCAN single point with band energies, 2 runs (8 atoms, 320 k-points): 18 s (bands at 268 k-points) and 25 s (bands at 320 k-points) on 16 vCPUs (Intel Xeon).", "BoltzTraP2, band interpolation and Boltzmann transport, 2 runs (8 atoms, 5 bands): 7 s (98 irreducible k-points) and 7 s (268 irreducible k-points) on 4 vCPUs (AMD EPYC).", "Together these used 15 vCPU-minutes."]}}